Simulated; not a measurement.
{"material": "amorphous H₃₈Si₃₄N₂₈ at 1.779 g/cm³", "nominal_atomic_percent": {"H": 38.0, "N": 28.0, "Si": 34.0}, "how_its_cells_were_made": "Learned potentials (NEPs) cooled 6 melts of about 136 atoms (starting temperature 3100 to 3700 K) at 7.4 to 27 K/ps, at the stated density. Of several coolings of each, the amorphous one of lowest energy was annealed by the learned potential PET-MAD. The amorphous ones were 6 from the NEP fitted to PBEsol. VASP, in r²SCAN+rVV10 without spin, then relaxed each glass's atoms at 0 K. Springs hindered gas molecules from forming while it was hot. The density is an input. So fast a quench leaves far more dangling bonds than a real film has, and the composition may really crystallise or unmix.", "cell": "Number 1 of 6. One cell's values scatter about the glass's.", "atoms_in_the_cell": {"H": 52, "N": 38, "Si": 46}, "structure": {"method": "A learned potential's quench, last relaxed in r²SCAN+rVV10 by our DFT code.", "cubic_cell_side_angstrom": 12.054, "positions_angstrom": {"H": [[6.2, 9.84, 0.77], [4.74, 1.42, 0.94], [10.85, 3.89, 4.53], [2.22, 1.56, 10.19], [6.22, 3.87, 11.27], [0.18, 9.06, 5.4], [6.02, 0.07, 6.39], [1.19, 3.93, 5.2], [3.85, 10.93, 11.06], [0.28, 5.65, 9.26], [4.15, 4.44, 5.47], [3.4, 6.64, 8.52], [1.82, 3.22, 8.48], [8.64, 11.69, 5.21], [0.12, 6.03, 5.93], [8.36, 10.83, 0.31], [10.18, 4.02, 2.23], [8.54, 2.73, 5.06], [6.22, 2.25, 5.16], [10.61, 0.88, 9.0], [5.65, 11.98, 11.33], [1.11, 11.85, 6.11], [5.18, 5.17, 7.78], [8.1, 6.62, 9.5], [1.54, 6.67, 10.76], [11.43, 3.5, 9.75], [0.37, 3.27, 2.77], [0.7, 9.6, 7.49], [2.25, 7.83, 6.49], [4.09, 10.81, 4.24], [4.46, 2.16, 3.2], [7.9, 0.5, 3.66], [10.94, 10.24, 11.74], [1.48, 7.47, 8.27], [3.29, 0.05, 8.36], [7.94, 4.27, 8.57], [0.3, 0.42, 2.03], [9.46, 2.27, 9.88], [9.54, 7.16, 6.9], [2.22, 5.3, 6.93], [3.92, 9.54, 1.77], [4.73, 1.54, 7.9], [0.39, 11.46, 8.82], [11.62, 1.46, 5.3], [10.27, 11.2, 1.78], [10.01, 0.61, 11.62], [5.51, 9.1, 3.29], [2.8, 9.0, 4.44], [3.35, 10.41, 6.65], [2.04, 2.65, 1.06], [10.33, 1.19, 3.04], [8.1, 9.3, 2.16]], "N": [[9.39, 6.65, 4.24], [7.94, 12.05, 9.98], [10.07, 10.36, 9.3], [9.63, 6.79, 1.42], [4.57, 7.11, 5.32], [10.99, 5.34, 11.53], [4.02, 4.32, 0.29], [6.93, 4.63, 4.52], [1.6, 4.05, 10.95], [5.17, 5.97, 10.3], [7.52, 1.85, 11.61], [2.21, 5.24, 1.67], [11.86, 5.86, 3.02], [7.54, 9.16, 9.71], [10.69, 11.48, 6.82], [8.35, 4.62, 0.32], [9.63, 9.29, 5.37], [7.35, 7.29, 5.43], [7.21, 6.0, 2.49], [1.92, 7.88, 2.31], [4.39, 7.08, 0.85], [5.72, 7.74, 7.91], [0.3, 8.85, 10.04], [4.65, 5.13, 3.0], [7.19, 7.22, 11.87], [2.8, 9.61, 9.09], [11.2, 8.51, 3.08], [5.39, 10.49, 8.39], [2.36, 6.18, 4.43], [2.51, 8.81, 11.8], [9.81, 8.0, 10.94], [12.04, 7.83, 0.5], [4.15, 3.29, 9.76], [11.39, 11.17, 4.19], [8.01, 10.65, 7.45], [5.0, 8.62, 10.54], [6.45, 3.21, 1.87], [5.91, 9.63, 5.77]], "Si": [[11.11, 12.01, 2.68], [7.44, 10.38, 1.38], [3.67, 10.71, 8.08], [1.39, 5.31, 5.7], [9.97, 3.98, 12.01], [11.01, 11.59, 8.51], [6.36, 10.81, 6.97], [9.04, 7.7, 5.62], [6.74, 11.94, 2.97], [7.25, 3.25, 5.61], [4.85, 6.36, 8.59], [1.45, 6.31, 2.75], [5.92, 9.0, 9.12], [5.47, 1.74, 2.19], [2.95, 7.76, 5.2], [8.18, 7.74, 10.47], [7.73, 6.15, 4.17], [5.49, 10.28, 4.19], [10.79, 9.4, 10.54], [10.48, 6.98, 2.94], [6.48, 0.84, 10.51], [11.14, 9.48, 4.48], [6.3, 4.59, 2.92], [4.79, 4.41, 10.85], [2.29, 3.98, 0.48], [2.43, 2.97, 9.8], [8.95, 1.21, 10.77], [8.04, 6.24, 1.03], [3.52, 9.54, 10.66], [10.64, 6.98, 0.04], [0.41, 9.03, 1.87], [0.06, 4.68, 10.35], [7.44, 3.01, 7.91], [8.36, 10.59, 9.17], [3.2, 8.36, 1.27], [5.47, 2.32, 8.92], [1.1, 7.98, 11.29], [5.45, 7.25, 11.5], [9.21, 10.78, 6.21], [11.78, 0.02, 5.61], [4.14, 5.6, 4.56], [11.34, 4.2, 3.17], [1.28, 8.89, 8.64], [3.92, 5.55, 1.48], [5.91, 7.91, 6.14], [7.26, 3.3, 0.36]]}}, "density": {"method": "It's an input.", "g_per_cm3": 1.78}, "pressure": {"method": "The static pressure at that density, in r²SCAN+rVV10 by our DFT code.", "known_error": "It was within 1.5 GPa of VASP's in 19 films. It depends on the quench, and isn't a prediction of a deposited film's stress.", "gpa": -1.2}, "thermal_conductivity": {"method": "Calculated by the harmonic theory of Allen and Feldman, in r²SCAN+rVV10 without spin, by our plane-wave PAW DFT code. That relaxed the cell's atoms again at its volume, to 0.003 eV/Å, and found its force constants by perturbation theory, at 500 eV and the k-point (¼, ¼, ¼). They were interpolated to 4×4×4 wavevectors, with the long-ranged forces of the Born charges. A mode's diffusivity sums its couplings to the others by the heat flux, and we gave that sum's delta function a Gaussian's standard deviation of 1.7 meV, which is four spacings of the lower half of the modes. The modes have Bose–Einstein statistics, and the structure is frozen at every temperature. Anharmonicity, the long free paths of sound waves, any electrons' heat and a film's interfaces are left out.", "known_error": "It failed its check, and can read far too low. For 17 films of silicon nitride, silicon and carbon at room temperature, it gave a median 0.7 of the measured value, and 0.4 to 1.0 for eight in ten. It told them apart no better than one constant does. Hydrogenated silicon came out at a third of the measured value, and a bulk diamond-like carbon at under a tenth. Three carbon films read 0.8 to 1.5 at room temperature, and 0.4 to 0.9 at 100 K.", "at_300_k_w_per_m_k": 0.553, "along_x_y_and_z_at_300_k_w_per_m_k": [0.693, 0.388, 0.577], "by_temperature_w_per_m_k": {"100 K": 0.252, "150 K": 0.359, "200 K": 0.44, "250 K": 0.503, "300 K": 0.553, "400 K": 0.624, "500 K": 0.67, "600 K": 0.699}}, "dielectric_response": {"method": "Perturbation theory in r²SCAN+rVV10 by our DFT code, on a shifted 2×2×2 mesh, with the ions' part from the harmonic modes at Γ. One soft mode can dominate that part in a cell.", "known_error": "These weren't checked against measurements, and defect levels in a quenched cell's gap can inflate them. In 16 cells the electronic constant was a median 7% above that of a method in VASP, and the static one 11%.", "electronic_dielectric_constant": 3.34, "static_dielectric_constant": 5.28, "mean_born_charges_e": {"H": -0.42, "N": -2.33, "Si": 2.4}}, "run_times": ["r²SCAN+rVV10 relaxation, perturbation theory with a field and Allen–Feldman sums in our DFT code (136 atoms): 1,717 s on 16 vCPUs (AMD EPYC)."]}